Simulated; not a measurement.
{"formula": "ThNiSi", "space_group": "I4_1md", "property": "orbital make-up of the electronic states", "method": {"name": "r²SCAN, with Löwdin's projections of the states", "program": "our DFT code", "known_error": "In our tests on 61 crystals, our DFT code and VASP agreed within 0.05 eV on a centre and 1 point on a share nine times in ten, but another choice of orbitals often changes a share by 10 to 60% of itself, and typically moves a centre by 0.1 eV, or by 0.3 for an early metal's d and 0.7 for a metal's p."}, "notes": ["Our DFT code projects the states on free atoms' orbitals, made orthogonal by Löwdin's method, and our own script averages over energy, so counts and shares are approximate.", "A shell's centre is the mean energy of the middle 80% of its filled states, over all its element's atoms, and its marks are the means around their 10% and 90% points. Its count includes its share of the bonds, so a formally empty shell has one too.", "Energies are from the Fermi level, and states are counted down to −12 eV, or −17 for Th 6d and Si 3p. A shell may have gaps between its marks, so its centre is a mean and needn't be a level. Weight in a distant band can pull a mark far out, and the centre too.", "Densities of states are of both spins, and are converged to about 5%, except beside narrow peaks and in dips. Those at the Fermi level are averaged over about 0.1 eV, so beside a steep edge they take in its tail.", "The rest of the states lies in shells that aren't named, such as most elements' outer s, or in no orbital, as between the atoms. Most metals' empty p shells aren't projected on, so their neighbours' counts and shares take in part of that weight.", "The d shell of Th is wide enough to take in part of the neighbours' states, so its weight in the filled states and at the Fermi level can be too high.", "The f shell of Th is empty in the free atom, so its count is mixed in from other states, and its weight in the filled states and at the Fermi level depends much on the projection.", "These states are calculated without spin–orbit coupling, which would split Th 5f and Th 6d."], "structure": {"cell": {"a": 4.085, "c": 13.956}, "sites": [["Th", "4a", 0, 0, 0], ["Ni", "4a", 0, 0, 0.4104], ["Si", "4a", 0, 0, 0.5801]], "relaxed_in": "r²SCAN", "starting_structure": "a calculated one from the Materials Project"}, "values": {"filled_shells": {"Th 6d": {"electrons_per_atom": 2.9, "centre_eV": -2.51, "lower_mark_eV": -6.8, "upper_mark_eV": -0.3}, "Th 5f": {"electrons_per_atom": 0.5, "centre_eV": -1.65, "lower_mark_eV": -4.4, "upper_mark_eV": -0.2}, "Ni 3d": {"electrons_per_atom": 8.8, "centre_eV": -2.12, "lower_mark_eV": -3.2, "upper_mark_eV": -1.0}, "Si 3p": {"electrons_per_atom": 3.0, "centre_eV": -2.59, "lower_mark_eV": -4.6, "upper_mark_eV": -0.5}}, "states_at_the_fermi_level_per_eV_per_atom": 0.76, "mean_states_per_eV_per_atom_in_ranges_from_the_fermi_level": {"−1.5 to 0 eV": 0.89, "−0.3 to 0 eV": 0.88, "0 to 0.3 eV": 0.72, "0 to 1.5 eV": 0.51}, "shares_at_the_fermi_level_percent": {"Th 6d": 41, "Ni 3d": 20, "Si 3p": 18, "Th 5f": 11, "the rest": 11}, "states_at_the_fermi_level_per_eV_per_atom_of_its_element": {"Th 6d": 0.93, "Th 5f": 0.24, "Ni 3d": 0.46, "Si 3p": 0.41}}, "ground_state": {"method": "r²SCAN", "program": "our DFT code", "energy_above_hull_meV_per_atom": 0, "magnetic_order": "none"}, "notes_on_the_results": {"notes": ["Within 1.5 eV of the Fermi level the density of states, per eV and atom and averaged over about 0.1 eV, is highest (1.17) at −1.20 eV. It stays above half of that from −1.43 to +0.68 eV. Within 1.5 eV of the Fermi level it is lowest (0.056) at +1.15 eV."]}, "run_times": {"this_property": ["Our DFT code, r²SCAN single point with density of states (6 atoms, 9×9×9 k-mesh, 17×17×17 k-mesh for the density of states): 23 s on 16 vCPUs (AMD EPYC)."]}}